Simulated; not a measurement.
{"formula": "La2NiMnO6", "space_group": "R-3", "property": "Bader charges", "method": {"name": "r²SCAN+U (U = 2.4 eV on Ni and 1.7 eV on Mn), with Bader's analysis of the density", "program": "our DFT code", "known_error": "In our tests on over 100 crystals, our DFT code's and VASP's mean charges of an element differed by 0.01 e in the median, and by about 0.3 e at most, in perchlorates, where our DFT code's match a calculation with all the electrons."}, "notes": ["A Bader charge is not an oxidation state: in a salt it's usually smaller, and in an alloy it also counts how the atoms share the space.", "Our own script averages the atoms' charges, and gives any maximum of the density on a bond between two like atoms of a non-metal or metalloid to those atoms.", "The remaining notes are on the crystal's structure and ground state.", "In our tests on oxides, the gap in r²SCAN with a U missed measured ones by 0.5 eV on average, and was about as often too wide as too narrow.", "r²SCAN+U can choose the wrong magnetic order, or give one to a crystal that really has none."], "structure": {"cell": {"a": 5.521, "c": 13.228}, "sites": [["La", "6c", 0, 0, 0.2501], ["Ni", "3a", 0, 0, 0], ["Mn", "3b", 0, 0, 0.5], ["O", "18f", 0.0127, 0.4462, 0.2483]], "relaxed_in": "r²SCAN+U (U = 2.4 eV on Ni and 1.7 eV on Mn)", "starting_structure": "a calculated one from the Open Quantum Materials Database"}, "values": {"mean_charges_e": {"La": 2.16, "Ni": 1.35, "Mn": 1.97, "O": -1.27}, "mean_basin_volumes_Å3": {"La": 17.2, "Ni": 8.0, "Mn": 6.5, "O": 11.3}}, "ground_state": {"method": "r²SCAN+U", "program": "our DFT code", "energy_above_hull_meV_per_atom": 0, "magnetic_order": "ferromagnetic"}, "run_times": {"this_property": ["Our DFT code, r²SCAN+U single point with Bader charges (10 atoms, 8×8×8 k-mesh, spin-polarised): 11 s on 16 vCPUs (AMD EPYC)."]}}